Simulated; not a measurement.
{"formula": "NaLi3MnH6", "space_group": "R-3m", "property": "relaxed structure and formation energy", "method": {"name": "r²SCAN", "program": "dft", "known_error": "On compounds other than oxides and halides in our tests, it missed measured formation enthalpies by 0.06 eV per atom and volumes by 1.6% on average. Its competing phases and elements may have used any of our builds. Put on one zero, their energies agreed within 0.13 meV per atom in nine of ten, but about one magnetic run in fifty ended in another state."}, "notes": ["A learned potential took the relaxation's first steps, and DFT finished it. No distortion of lower symmetry was looked for, except any that an order of spins or orbitals brings, so the crystal may be unstable against one.", "The hull is built from a list of measured and predicted phases of these elements, in the same method. Most of those were relaxed by a learned potential and then loosely by DFT, which in a few left the potential's cell as it was.", "In our tests the cohesive energies of 22 transition metals missed by 0.4 eV per atom on average, and a compound carries its elements' errors in proportion.", "The formation energy leaves out zero-point energy, which matters with so much hydrogen.", "The formation energy is relative to bcc Na, bcc Li, antiferromagnetic δ-Mn (lower in r²SCAN than its usual form) and H₂ molecules.", "Our list of phases has no other structure of this formula, so none was compared.", "Its gap is called direct or indirect in the zone of the magnetic cell, which is twice as large as the crystal's primitive cell and folds its bands.", "r²SCAN can choose the wrong magnetic order, or give one to a crystal that really has none."], "caution": "Some of these results are doubtful; see the notes after them.", "values": {"formation_energy_eV_per_atom": -0.3, "energy_above_hull_meV_per_atom": 36, "cohesive_energy_eV_per_atom": 2.4, "band_gap_eV": 0.97, "gap_is_direct": false, "least_direct_gap_eV": 1.02, "density_g_per_cm3": 1.61, "volume_Å3_per_atom": 9.81, "magnetic_order": "antiferromagnetic", "kind_of_order_is_decided_in_this_method": true, "net_moment_μB_per_formula_unit": 0.0, "dimensions_of_bonding": 3, "is_polar": false, "nearest_neighbours_Å": {"Mn–H": 1.67, "Li–H": 2.01, "Na–H": 2.49}, "neighbours": {"Na": "6 H at 2.49 Å", "Li": "6 H (4 at 2.01 and 2 at 2.08 Å)", "Mn": "6 H at 1.67 Å [MnH₆ octahedron, angles 86 to 94°]", "H": "1 Mn at 1.67 Å, 3 Li (2 at 2.01 and 1 at 2.08 Å) and 1 Na at 2.49 Å"}, "shortest_distances_of_other_pairs_Å": {"Li–Mn": 2.5, "Na–Mn": 2.96, "Na–Li": 3.03, "Li–Li": 3.03}, "lowest_mixture_of_other_formulas": [{"formula": "LiH", "space_group": "Fm-3m", "share_of_atoms": 0.545, "formation_energy_eV_per_atom": -0.468, "structure_is_from": "the Materials Project"}, {"formula": "NaMnH3", "space_group": "R-3m", "share_of_atoms": 0.455, "formation_energy_eV_per_atom": -0.179, "structure_is_from": "Alexandria"}], "energy_above_that_mixture_meV_per_atom": 36}, "structure": {"cell": {"a": 7.954, "c": 5.911}, "sites": [["Na", "3a", 0, 0, 0], ["Li", "9e", 0.5, 0, 0], ["Mn", "3b", 0, 0, 0.5], ["H", "18h", 0.1022, 0.8978, 0.6518]], "relaxed_in": "r²SCAN", "before_relaxation": {"source": "a calculated one, made by putting other elements into a structure from the Materials Project or the Crystallography Open Database and relaxing it with the learned potential PET-OMat", "space_group": "R-3m", "cell": {"a": 7.866, "c": 6.009}, "sites": [["Na", "3a", 0, 0, 0], ["Li", "9e", 0.5, 0, 0], ["Mn", "3b", 0, 0, 0.5], ["H", "18h", 0.1019, 0.8981, 0.6537]]}}, "notes_on_the_results": {"notes": ["Through its 6 H, Na shares faces with 2 Mn, edges with 6 Li, and corners with 6 Li. Through its 6 H, Li shares faces with 2 Mn, edges with 2 Na and 4 Li, and corners with 2 Na and 4 Li (Li–H–Li 164°). Through its 6 H, Mn shares faces with 2 Na and 6 Li.", "Without a U, the gap in r²SCAN of a compound with moments on an open d shell can be several times too narrow."]}, "run_times": {"relaxation_and_ground_state": ["The learned potential PET-OMat, first guess at the structure, which DFT may not use (11 atoms): 11 s on 4 vCPUs (AMD EPYC).", "r²SCAN single point, 7 runs: from 3 s (11 atoms, 176 k-points, light settings) to 11 s (11 atoms, 432 k-points, spin-polarised) on 4 vCPUs, summing to 48 s.", "r²SCAN single point, 4 runs (spin-polarised): from 7 s to 9 s (both of those: 22 atoms, 108 k-points, light settings) on 16 vCPUs (Intel Xeon), summing to 31 s.", "r²SCAN relaxation (11 atoms, 176 k-points, spin-polarised, 6 steps): 9 s on 16 vCPUs (Intel Xeon).", "r²SCAN single point with band energies, 3 runs (22 atoms, 6×6×6 k-mesh, spin-polarised): from 7 s (bands at 20 k-points) to 20 s (bands at 101 k-points) on 16 vCPUs (Intel Xeon), summing to 38 s.", "Together these used 25 vCPU-minutes."]}}